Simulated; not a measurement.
{"formula": "Bi4Nb2O11", "space_group": "P-1", "property": "Seebeck coefficient against doping and temperature", "of": {"carriers": "electrons"}, "method": {"name": "Boltzmann equation at a constant relaxation time, on HSE06's bands with spin–orbit coupling, as our own script fitted them to its levels and r²SCAN's", "program": "The DFT code and BoltzTraP2 26.3.1", "known_error": "In our only tests with gaps over 1 eV in r²SCAN, on three oxides and TiCoSb, whose gaps reach 2.2 eV, it fell short of all 14 measured coefficients, typically by a third. Our checks add no k-points between the lines that a note describes, so a value can occasionally be off by several times what they show, above all where many bands cross near an edge, as in a supercell."}, "notes": ["Each mass is that of one parabolic band with as many electrons and the same conductivity or Seebeck coefficient.", "While one sign of carrier conducts, the coefficient depends on how the relaxation time changes with energy, and not on its length. The second set of values has scattering in proportion to the density of states, which in doped crystals missed measurements by more, nearly always falling short, and sometimes had the wrong sign.", "The highest power factor is sought among the dopings of 10¹⁷ to 10²¹ per cm³ that give the coefficient the carriers' own sign, and leave the Fermi level within 0.5 eV of the gap.", "Doping only moves the Fermi level in the static crystal's bands, which is crude at 10²¹ per cm³. Phonon drag and polarons are left out, and whether the crystal can be so doped or so heated isn't calculated."], "caution": "Some of these results are doubtful; see the notes after them.", "structure": {"cell": {"a": 6.627, "b": 7.693, "c": 9.901, "alpha": 79.13, "beta": 89.81, "gamma": 89.76}, "sites": [["Bi", "2i", 0.075, 0.0537, 0.3165], ["Bi", "2i", 0.1247, 0.551, 0.3332], ["Bi", "2i", 0.2495, 0.8715, 0.0228], ["Bi", "2i", 0.2659, 0.3763, 0.0211], ["Nb", "2i", 0.4021, 0.1932, 0.6919], ["Nb", "2i", 0.41, 0.6935, 0.6834], ["O", "2i", 0.0415, 0.0907, 0.1041], ["O", "2i", 0.1027, 0.6125, 0.1187], ["O", "2i", 0.1314, 0.6517, 0.6703], ["O", "2i", 0.1333, 0.2612, 0.6492], ["O", "2i", 0.2819, 0.8523, 0.264], ["O", "2i", 0.2804, 0.2736, 0.2618], ["O", "2i", 0.3431, 0.945, 0.7128], ["O", "2i", 0.3902, 0.1754, 0.8935], ["O", "2i", 0.4128, 0.6353, 0.9024], ["O", "2i", 0.4876, 0.4525, 0.6854], ["O", "2i", 0.4923, 0.7819, 0.5001]], "relaxed_in": "r²SCAN", "starting_structure": "a guess, made by putting other elements into another crystal's structure, and relaxing or resizing it with learned potentials"}, "values": {"net_doping_per_cm3": [1e+18, 1e+19, 1e+20, 1e+21], "seebeck_coefficient_microvolt_per_K": {"300 K": [-632, -433, -237, -55], "600 K": [-688, -489, -291, -93], "900 K": [-720, -521, -323, -125]}, "seebeck_coefficient_with_scattering_by_density_of_states_microvolt_per_K": {"300 K": [-606, -408, -215, -56], "600 K": [-673, -475, -277, -79], "900 K": [-702, -504, -305, -102]}, "seebeck_coefficient_by_axis_microvolt_per_K": {"best conducting": {"300 K": [-642, -444, -248, -64], "600 K": [-695, -496, -298, -93], "900 K": [-720, -522, -323, -119]}, "second": {"300 K": [-608, -409, -210, -15], "600 K": [-658, -460, -261, -70], "900 K": [-700, -501, -304, -116]}, "third": {"300 K": [-650, -451, -252, -63], "600 K": [-738, -539, -343, -177], "900 K": [-801, -602, -405, -218]}}, "conductivity_over_relaxation_time_1e18_per_ohm_m_s": {"300 K": [0.014, 0.14, 1.4, 10], "600 K": [0.011, 0.11, 1.1, 8.3], "900 K": [0.0083, 0.083, 0.81, 6.6]}, "conductivity_over_relaxation_time_by_axis_1e18_per_ohm_m_s": {"best conducting": {"300 K": [0.028, 0.28, 2.7, 24], "600 K": [0.023, 0.23, 2.3, 19], "900 K": [0.018, 0.18, 1.8, 15]}, "second": {"300 K": [0.013, 0.13, 1.2, 5.6], "600 K": [0.0079, 0.078, 0.74, 4.5], "900 K": [0.0054, 0.054, 0.52, 3.7]}, "third": {"300 K": [0.0013, 0.013, 0.13, 1.0], "600 K": [0.0012, 0.012, 0.12, 1.2], "900 K": [0.0013, 0.013, 0.13, 1.3]}}, "fermi_level_above_the_conduction_band_bottom_eV": {"300 K": [-0.13, -0.07, -0.01, 0.1], "600 K": [-0.32, -0.2, -0.07, 0.08], "900 K": [-0.52, -0.34, -0.16, 0.05]}, "conductivity_mass_in_electron_masses": {"300 K": [2.0, 2.0, 2.1, 2.8], "600 K": [2.6, 2.6, 2.7, 3.4], "900 K": [3.4, 3.4, 3.5, 4.3]}, "seebeck_mass_in_electron_masses": {"300 K": [2.9, 2.9, 2.8, 1.9], "600 K": [2.3, 2.2, 2.2, 1.6], "900 K": [1.9, 1.9, 1.9, 1.6]}, "highest_power_factor_over_relaxation_time_1e10_W_per_m_K2_s": {"300 K": 8.4, "600 K": 12, "900 K": 13}, "doping_at_that_power_factor_per_cm3": {"300 K": 2e+20, "600 K": 3e+20, "900 K": 4e+20}, "seebeck_coefficient_at_that_power_factor_microvolt_per_K": {"300 K": -177, "600 K": -188, "900 K": -194}, "gap_of_these_bands_eV": 3.43}, "ground_state": {"method": "r²SCAN", "program": "dft", "energy_above_hull_meV_per_atom": 0, "magnetic_order": "none"}, "notes_on_the_results": {"notes": ["The bands are r²SCAN's, corrected by a fit to HSE06's own levels at 36 k-points. Near the edges the fit misses a point that is left out of it by about 3 meV, on average.", "The bands have a gap of 3.43 eV, against a gap of 2.64 eV in r²SCAN with spin–orbit coupling.", "Within 0.3 eV of their bottom, the conduction bands have minima at the zone-boundary point k = (0.5, 0, 0) (one valley), at a point near k = (0.02, 0.25, 0.03) (2 valleys, 0.24 eV higher) and at a point near k = (0.42, 0.12, −0.22) (2 valleys, 0.26 eV higher). Here k is in the reciprocal axes of the conventional cell. Valleys with a barrier of under 15 meV between them count as one. Where two bands cross, the interpolation can make the crossing look like a valley.", "The sums count the calculated bands' states within 1.2 eV of the band edges, with BoltzTraP2's limit on the Fermi function's argument (fd._FD_XMAX) set to 60. For the second set, our script finds the mean squared velocity at each energy in bins of 0.005 meV, on up to eight randomly shifted k-meshes.", "BoltzTraP2 interpolated the bands from 597 k-points that symmetry leaves distinct, and misses further points near the edges by about 1 meV. The crystal's lattice planes lie up to 9.7 Å apart, so each k-point near a band edge was put on a line of 12 across the zone, at right angles to those planes. As a check, the sums were repeated with lines of half as many, and with a Fourier series that is smoother from one line to the next, each time with other random shifts. That changes the given tables of Seebeck coefficients and conductivities by 1% or less, with a coefficient's size taken as at least 86 μV/K and at most 500.", "The values without an axis are for grains of all orientations side by side. In so low a symmetry the axes are the conductivity's principal ones, which are found anew at each doping and temperature. It can conduct under 5% as well along the third as it does at best, so the coefficient there is of little use.", "The remaining notes are on the crystal's structure and ground state.", "Without spin–orbit coupling, a wide gap in r²SCAN of an oxide of Bi is typically within about 10% of the measured edge of absorption."]}, "run_times": {"this_property": ["r²SCAN+SOC single point with band energies, 7 runs (34 atoms, 18 k-points): from 28 s (bands at 6 k-points) to 1.8 min (bands at 46 k-points) on 16 vCPUs (AMD EPYC), summing to 8.3 min.", "Gaussian-process model of a hybrid's correction to the bands, 3 runs: 2 to 3 s each on 4 vCPUs (AMD EPYC), summing to 8 s.", "HSE06+SOC single point with band energies, 5 runs (34 atoms, 8 k-points, bands at 6 k-points, light settings): 1.9 to 2.6 min each on 32 vCPUs (AMD EPYC), summing to 11 min.", "r²SCAN+SOC single point with band energies, 8 runs (34 atoms, 18 k-points): from 91 s to 11 min (both of those: bands at 50 k-points) on 16 vCPUs (Intel Xeon), summing to 30 min.", "BoltzTraP2, band interpolation and Boltzmann transport, 3 runs (34 atoms, 19 bands): from 12 s to 20 s (both of those: 597 irreducible k-points) on 4 vCPUs, summing to 49 s.", "BoltzTraP2, band interpolation and search for valleys (34 atoms, 19 bands, 206 irreducible k-points): 3 s on 4 vCPUs (Intel Xeon).", "Together these used 16 vCPU-hours."]}}